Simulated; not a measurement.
{"property": "capture of carriers at a defect's level", "host": "Hf₀.₅Zr₀.₅O₂ in hafnia's polar orthorhombic form, with Hf and Zr in alternate (001) planes", "formula": "HfZrO4", "space_group": "Pc", "defect": "Ga on a site of Hf next to Sc on a site of Hf", "symbol": "Ga_Hf–Sc_Hf", "level": "(-2/-3)", "series": ["Capture at the levels of Ga_Hf–Sc_Hf in Hf₀.₅Zr₀.₅O₂ in hafnia's polar orthorhombic form, with Hf and Zr in alternate (001) planes", "Capture at the (-2/-3) level of Ga_Hf in Hf₀.₅Zr₀.₅O₂ in hafnia's polar orthorhombic form, with Hf and Zr in alternate (001) planes, alone and with a neighbouring defect", "Capture at the (-2/-3) level of Sc_Hf in Hf₀.₅Zr₀.₅O₂ in hafnia's polar orthorhombic form, with Hf and Zr in alternate (001) planes, alone and with a neighbouring defect"], "method": "Every value is calculated by DFT, and not measured, in our plane-wave PAW DFT code. Each is under its method's name: the screened hybrid HSE06; DD-r²SCAN, which is r²SCAN with a share of 1/ε∞ = 0.205 of unscreened exact exchange; the middle-range hybrid HISS; or plain r²SCAN, whose gap is too narrow. The cell has 144 sites, on r²SCAN's lattice, with one mean-value k-point and smooth cutoffs centred on 510 eV (HSE06 and HISS) and 540 eV (DD-r²SCAN and r²SCAN). Each charge's start came from a search of many sites, shapes and spins in r²SCAN and HSE06, on an earlier build. HSE06 relaxed those starts. To find two states that a downhill path joins, one charge's structure is then given the other charge and relaxed. Each method relaxed both states at those spins, and followed each along the line through the minima, with closed shells kept unpolarised. Lower electronic states were searched for at both minima's structures, and not at the other points. The points take a looser SCF tolerance than the default, which moved a test's energy by under 0.2 meV. Where the carrier leaves its orbital on the defect, the difference of the two curves is extended as a straight line. Levels have Kumagai and Oba's correction (Phys. Rev. B 89, 195205), and count from that method's own band edges. The ions beyond the cell are added, as a second vibration that a point charge displaces, to the relaxation energies, Huang–Rhys factors, light, barriers and cross-sections. Cross-sections follow Alkauskas, Yan and Van de Walle (Phys. Rev. B 90, 075202), on each method's anharmonic curves. All take HSE06's electron–phonon coupling with the bands within 26 meV of the edge, uncorrected for the cell's charge, and a point charge's Sommerfeld factor at HSE06's harmonic mean mass. That analysis is by our own code. There is no spin–orbit coupling, dispersion term, vibrational entropy or narrowing of the gap by vibrations.", "lab_check": {"result": "This kind missed most of the marks that were set before it was compared with measurements. Only its levels passed. The figures are HSE06's, mostly for Si, Ge and GaN, and no gate oxide or silicon nitride was checked.", "levels": "Passed in HSE06 and DD-r²SCAN, and missed in the other two. 55 of 57 were found, and missed by 0.13 eV on average (10% of the gap), and by up to 0.67. DD-r²SCAN's missed by 0.13, HISS's by 0.18 and r²SCAN's by 0.28. Differences within a host missed by 0.14 eV, which is 90% of their mean size, though those over 0.2 eV had the right sign in 93% of pairs. The only three in oxides (Ga₂O₃ and ZnO) were all about 0.4 eV too shallow (34 to 71% of their depth). HSE06's gaps of GaN and AlN are 8% too narrow, and the other hybrids' 5 to 16% too wide. Oxides' gaps may be further off.", "relaxation_energies": "Missed. 20 were too large by 0.17 eV on average (53% of the measured mean), as an offset and not a factor, and the other hybrids' were larger still. In GaN about 0.07 eV of that comes from how the measured ones are defined. Changes within a host were good to 28%, and those over 0.1 eV had the right sign in 96% of pairs. Ten phonon energies were 37% too low, largely as they leave out the ions beyond the cell.", "light": "Missed. All 16 energies were too low, by 0.45 eV on average (17%; DD-r²SCAN's missed by 12% and HISS's by 11%) and by up to 1.3 in ZnO, though changes over 0.2 eV within a host all had the right sign. Ten widths in GaN were within 11% on average, but their order was unreliable.", "cross_sections": "Missed badly. 30 of 44 got a value. The 16 that release under three times their relaxation energy were off by a median factor of 10, and by up to 10⁵. The other 14 were off by a median factor of about 6,000, and by up to 10¹⁰ or more, nearly all too low, as were all 7 at attractive centres.", "barriers": "Missed. The cross-sections' own had a value for only 11, which missed by 0.02 eV on average, or as much as their size. Of the 16 classical barriers on the curves, 8 were under 0.1 eV, and the rest were 0.12 to 2.3 eV. So a high barrier or a small cross-section here doesn't show that the real capture is slow."}, "known_error": "A random sample, of 69 levels of 25 defects, was repeated in HSE06 in a cell about twice as large, at one k-point. In gaps over 2 eV the levels moved by 0.3% of the gap on average, the relaxation energies by 1.5% of their mean and the barriers by 5% of theirs. In narrower gaps those were 1.3%, 7% and 27%, the last mostly in a few cases. Cross-sections typically moved under twofold, but at worst by over 10⁵ (in Ge). By the later, fuller set of those repeats, about one in nine distances between the minima, and one in seven Huang–Rhys factors, moved by 10% or more. Searching 26 crossings in all coordinates changed their barriers by about 20% of their mean, and lowered 5 by over 0.1 eV. In a small cell, VASP's HSE06 repeated 172 sums of the two relaxation energies to 0.3% of their mean in the wider gaps, and to 0.5% in the narrower. In one more it ended in another electronic state, and was 55% higher. A barrier that rests on an extended curve is rough. Searching 61 defects again, with three times the random moves, found a lower state at 7 of their 183 stable charges (4%).", "definitions": "Q is the mass-weighted distance along the straight line from the higher charge's minimum (x = 0) to the lower's (x = 1). A charge's relaxation energy is its energy at the other's structure above its own minimum. Its phonon energy is from the cell's curvature along Q about that minimum, and its Huang–Rhys factor counts the phonons in its relaxation. A barrier on the curves is the least classical energy at which the two states meet, with the carrier at its band's edge. Tunnelling or a crossing off the line can make a real activation energy far lower, and a repulsive centre's field adds to it. Marcus's is (released − λ)²/4λ, for the mean relaxation energy λ, where the two are within twofold. A capture is inverted if it releases more than the final charge's relaxation energy. Light's energies are vertical ones, between the level and that band's edge. They're given where they lie in the gap and both charges keep the carrier on the defect, and don't show that it glows. A width is at half height, for a Gaussian. It takes one vibration along the line for all those in the cell, and so is narrower than they would give wherever soft and stiff ones both take part. A cross-section is for direct capture by many phonons alone, into one final structure, and is the coefficient over √(3kT/m), with the density-of-states mass. It leaves out capture through excited or hydrogen-like states, other vibrations, Auger capture and light, so a real one can be far larger. The carrier is taken to be in its band, though many oxides trap holes by themselves. A host's atom between the sites, with an empty site beside it, has sometimes just swung aside by about 1 Å, with its bonds whole. A small v is a vacancy.", "notes_with_values_in_HSE06_unless_they_name_another_method": ["In this host HSE06 traps a hole with no defect, about 0.35 eV from its band's edge. So a defect binds one only by as much as its level is deeper than that.", "Some of these results are doubtful; see the notes after them."], "band_gap_eV": {"HSE06": 5.62, "DD-r²SCAN": 6.33, "HISS": 6.49, "r²SCAN": 4.47}, "level_above_valence_band_eV": {"HSE06": 5.56, "DD-r²SCAN": 5.99, "HISS": 6.28, "r²SCAN": 4.73}, "distance_between_the_minima_u½Å": {"HSE06": 3.41, "DD-r²SCAN": 3.71, "HISS": 3.73, "r²SCAN": 3.09}, "longest_move_of_an_atom_Å": {"HSE06": 0.43, "DD-r²SCAN": 0.47, "HISS": 0.45, "r²SCAN": 0.41}, "part_of_each_relaxation_energy_from_ions_beyond_the_cell_eV": 0.29, "states": [{"charge": -2, "net_spin_μB": 0, "structure_in_HSE06": "One Sc lies on a 7-fold site of Hf, with 7 O at 2.04 to 2.36 Å. One Ga lies on a 7-fold site of Hf, with 6 O at 1.95 to 2.25 Å. Those two atoms are 3.57 Å apart.", "relaxation_energy_eV": {"HSE06": 1.38, "DD-r²SCAN": 1.5, "HISS": 1.57, "r²SCAN": 1.16}, "phonon_energy_meV": {"HSE06": 34, "DD-r²SCAN": 33, "HISS": 34, "r²SCAN": 32}, "Huang_Rhys_factor": {"HSE06": 36.0, "DD-r²SCAN": 40.0, "HISS": 41.0, "r²SCAN": 31.0}}, {"charge": -3, "net_spin_μB": 1, "structure_in_HSE06": "One Sc lies on a 7-fold site of Hf, with 7 O at 2.04 to 2.37 Å. One Ga lies 0.35 Å from a 7-fold site of Hf, with 5 O at 1.95 to 2.47 Å. Those two atoms are 3.49 Å apart.", "relaxation_is_a_rough_one_from_an_extended_curve_in": "HSE06, DD-r²SCAN, HISS and r²SCAN", "relaxation_energy_eV": {"HSE06": 1.15, "DD-r²SCAN": 1.32, "HISS": 1.47, "r²SCAN": 0.97}, "phonon_energy_meV": {"HSE06": 28, "DD-r²SCAN": 28, "HISS": 29, "r²SCAN": 25}, "Huang_Rhys_factor": {"HSE06": 34.0, "DD-r²SCAN": 40.0, "HISS": 44.0, "r²SCAN": 31.0}}], "electron_capture": {"reaction": "Ga_Hf–Sc_Hf(-2) + e⁻ → Ga_Hf–Sc_Hf(-3)", "centre": "repulsive", "energy_released_eV": {"HSE06": 0.06, "DD-r²SCAN": 0.34, "HISS": 0.21, "r²SCAN": -0.26}, "barrier_rests_on_an_extended_curve_in": "HSE06, DD-r²SCAN, HISS and r²SCAN", "Marcus's_barrier_eV": {"HSE06": 0.29, "DD-r²SCAN": 0.2, "HISS": 0.28, "r²SCAN": 0.42}, "absorbed_light_that_frees_the_carrier_eV": {"HSE06": 1.44, "DD-r²SCAN": 1.84, "HISS": 1.78, "r²SCAN": 0.9}, "direct_multiphonon_cross_section_at_300_K_cm²": {"HSE06": 1.7e-23, "DD-r²SCAN": 6.5e-22, "HISS": 1.4e-23, "r²SCAN": "under 1e-24"}, "its_range_among_the_hybrids_in_decades": 1.7, "in_HSE06": {"coupling_eV_per_u½Å": 0.013, "coupling_taken_at": "Ga_Hf–Sc_Hf(-3)", "Sommerfeld_factor_at_300_K": 0.0004, "coefficient_at_300_K_cm³_per_s": 1.5e-16, "cross_section_cm²": {"150 K": "under 1e-24", "450 K": 1.3e-21}, "its_activation_energy_near_300_K_eV": 0.32}}, "hole_capture": {"reaction": "Ga_Hf–Sc_Hf(-3) + h⁺ → Ga_Hf–Sc_Hf(-2)", "centre": "attractive", "energy_released_eV": {"HSE06": 5.56, "DD-r²SCAN": 5.99, "HISS": 6.28, "r²SCAN": 4.73}, "barrier_on_the_curves_eV": {"HSE06": "over 2.5", "DD-r²SCAN": "over 2.5", "HISS": "over 2.5", "r²SCAN": "over 2.5"}, "Marcus's_barrier_eV": {"HSE06": "over 2.5", "DD-r²SCAN": "over 2.5", "HISS": "over 2.5", "r²SCAN": "over 2.5"}, "emitted_light_eV": {"HSE06": 4.18, "DD-r²SCAN": 4.49, "HISS": 4.71, "r²SCAN": 3.57}, "its_width_at_0_K_eV": {"HSE06": 0.52, "DD-r²SCAN": 0.52, "HISS": 0.53, "r²SCAN": 0.5}, "doubts_on_the_cross_section": "In HSE06 the capture releases over three times its relaxation energy, where one vibration gives far too little, and other routes usually take over. An attractive centre often captures much faster through its hydrogen-like states.", "direct_multiphonon_cross_section_at_300_K_cm²": {"HSE06": "under 1e-24", "DD-r²SCAN": "under 1e-24", "HISS": "under 1e-24", "r²SCAN": "under 1e-24"}, "in_HSE06": {"coupling_eV_per_u½Å": 0.045, "coupling_taken_at": "Ga_Hf–Sc_Hf(-3)", "Sommerfeld_factor_at_300_K": 27.0}}, "agreement_between_methods": {"the_level_lies": {"in the gap's upper half": "HSE06, DD-r²SCAN and HISS", "outside the gap": "r²SCAN"}, "the_lower_barrier_on_the_curves_is": {"the electron's": "HSE06, DD-r²SCAN, HISS and r²SCAN"}, "the_electron's_capture_is": {"not inverted": "HSE06, DD-r²SCAN, HISS and r²SCAN"}, "the_hole's_capture_is": {"inverted": "HSE06, DD-r²SCAN, HISS and r²SCAN"}, "range_of_λ_among_the_hybrids_as_percent_of_its_mean": 19}, "atoms_in_HSE06": {"orbital_that_takes_the_carrier": "By Löwdin's projections at x = 0.5 and one k-point, which can make like atoms differ, it has 43% on Ga1 (mostly s), and 6% on the half of the atoms that is furthest from the defect.", "bonds_and_near_distances_that_change_most_Å_from_-2_to_-3": ["O7–Ga1 2.148 → 2.667", "O4–Ga1 2.052 → 2.392", "O10–Ga1 2.247 → 2.466", "Zr3–O4 2.355 → 2.148", "Hf1–O7 2.281 → 2.086", "O13–Hf2 2.290 → 2.199"], "columns": "atom | place at x = 0, in Å from the defect's middle | move to x = 1, in Å | moments at x = 0 and 1, in μB | Bader charges likewise", "nearest_atoms": ["Sc1 | 1.26 1.27 -0.06 | 0.01 -0.01 0.00 | 0.00 0.01 | 2.18 2.17", "Ga1 | -1.26 -1.27 0.06 | -0.04 0.16 -0.04 | 0.00 0.46 | 2.03 1.48", "O1 | -2.28 0.17 -0.78 | 0.01 0.21 -0.01 | 0.00 0.06 | -1.36 -1.36", "O2 | -0.85 -0.41 1.78 | 0.01 0.02 0.04 | 0.00 0.03 | -1.35 -1.35", "O3 | 0.32 -0.39 -0.81 | 0.06 -0.01 -0.05 | 0.00 0.05 | -1.36 -1.36", "O4 | -2.68 -2.36 1.05 | -0.19 -0.08 0.17 | 0.00 0.05 | -1.36 -1.35", "O5 | -0.14 2.29 1.19 | -0.01 -0.01 -0.01 | 0.00 0.00 | -1.38 -1.39", "O6 | 1.80 0.26 1.76 | 0.00 -0.01 0.01 | 0.00 0.00 | -1.36 -1.37", "O7 | -0.42 -2.72 -1.28 | 0.28 -0.27 -0.18 | 0.00 0.03 | -1.38 -1.37", "O8 | 2.99 0.23 -0.85 | 0.04 0.03 0.03 | 0.00 0.00 | -1.38 -1.38", "O9 | 2.32 2.66 -1.36 | 0.01 0.00 0.00 | 0.00 0.00 | -1.40 -1.40", "O10 | -0.07 -2.77 1.23 | 0.00 -0.08 0.02 | 0.00 0.03 | -1.37 -1.36", "O11 | 2.52 2.66 1.20 | -0.01 0.00 0.00 | 0.00 0.00 | -1.38 -1.39", "O12 | -0.37 2.33 -1.38 | 0.00 0.00 -0.01 | 0.00 0.00 | -1.38 -1.38", "Zr1 | 0.87 -1.37 -2.53 | 0.02 -0.05 -0.02 | 0.00 0.02 | 2.73 2.73", "Zr2 | -1.69 -3.72 2.39 | -0.02 -0.01 0.01 | 0.00 0.02 | 2.73 2.72", "Hf1 | 1.22 -3.75 -0.08 | 0.02 0.00 -0.02 | 0.00 0.02 | 2.77 2.76", "Hf2 | 3.88 -1.41 -0.09 | 0.01 -0.01 -0.01 | 0.00 0.00 | 2.77 2.76", "Zr3 | -4.33 -1.40 2.43 | 0.00 -0.03 -0.01 | 0.00 0.02 | 2.73 2.72", "O13 | 2.27 -2.44 -1.35 | 0.10 0.05 0.01 | 0.00 0.00 | -1.40 -1.40"]}, "curves_in_HSE06": {"columns": "x | Q in u½Å | the cell's energy in eV above its own minimum, of Ga_Hf–Sc_Hf(-2) | of Ga_Hf–Sc_Hf(-3). Brackets mark a point that the curve leaves out, as one charge's electrons are changing their state there or before it, and a dash one that wasn't obtained.", "points": ["-0.97 | -3.31 | 2.664 | (2.953)", "-0.77 | -2.63 | 1.455 | (1.757)", "-0.55 | -1.88 | 0.648 | (0.963)", "-0.33 | -1.11 | 0.197 | (0.524)", "0.00 | 0.00 | 0.000 | (0.339)", "0.25 | 0.85 | 0.087 | (0.383)", "0.50 | 1.70 | 0.315 | 0.226", "0.75 | 2.56 | 0.654 | 0.064", "1.00 | 3.41 | 1.093 | 0.000", "1.38 | 4.70 | 1.940 | 0.165", "1.72 | 5.85 | 2.899 | 0.608", "2.08 | 7.08 | 4.152 | 1.405", "2.46 | 8.37 | 5.739 | 2.609"]}, "host_crystal": {"primitive_cell_Å": ["0.0000 5.0511 0.0000", "-0.0077 0.0000 5.0781", "5.2654 0.0000 -0.0080"], "supercell_matrix": [[-2, 1, -1], [1, -2, -1], [-1, -2, 1]], "nearest_image_Å": 12.5, "means_over_directions_in_r²SCAN": {"optical_permittivity": 4.88, "static_permittivity": 23.6, "mean_longitudinal_optical_phonon_meV": 83}, "masses_of_one_band_and_valley_in_HSE06": {"electron": {"density_of_states": 1.8, "harmonic_mean": 1.8}, "hole": {"density_of_states": 2.5, "harmonic_mean": 1.7}}}, "notes_on_the_results": {"notes_with_values_in_HSE06_unless_they_name_another_method": ["Ga_Hf–Sc_Hf(-3) is never the lowest charge (a negative U), by at least 0.14 eV: -2 and -4 are equal at 5.42 eV from the valence band's edge.", "In the search for starts this pair at -2 and -3 lay above its separated parts at every Fermi level, so there it isn't bound, and would last only while they can't move.", "In r²SCAN the level lies outside the gap, so one of the two charges would give up its carrier to a band.", "With no defect, this host traps electrons in HSE06, and this level is little deeper than that, if at all. "]}, "run_times": ["HSE06 relaxation and search for lower electronic states in our DFT code, 3 runs (144 atoms): 28 to 35 s each on one H100.", "HSE06 in our DFT code: both charges' relaxations, the points of both curves, and the searches for lower electronic states (144 atoms): 245 s on one H100.", "HSE06 relaxation of the perfect supercell, and band edges in the primitive cell, in our DFT code (144 atoms): 24 s on one H200.", "HSE06 electron–phonon couplings with the band edges in our DFT code (144 atoms): 103 s on one H100.", "DD-r²SCAN in our DFT code: both charges' relaxations, the points of both curves, and the searches for lower electronic states (144 atoms): 275 s on one H100.", "DD-r²SCAN relaxation of the perfect supercell, and band edges in the primitive cell, in our DFT code (144 atoms): 24 s on one H200.", "HISS in our DFT code: both charges' relaxations, the points of both curves, and the searches for lower electronic states (144 atoms): 277 s on one H100.", "HISS relaxation of the perfect supercell, and band edges in the primitive cell, in our DFT code (144 atoms): 34 s on one H200.", "r²SCAN in our DFT code: both charges' relaxations, the points of both curves, and the searches for lower electronic states (144 atoms): 1,234 s on 32 vCPUs (AMD EPYC 9755).", "r²SCAN relaxation of the perfect supercell, and band edges in the primitive cell, in our DFT code (144 atoms): 17 s on 32 vCPUs (AMD EPYC)."]}